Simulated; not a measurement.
{"material": "amorphous Zr₀.₆Hf₀.₄O₂ on 4H-SiC", "family": "amorphous insulators on GaN and silicon carbide", "design": {"channel": "4H-SiC", "host": "Zr", "guest": "Hf", "share": 0.4, "nitrogen": 0}, "what": "one periodic stack of amorphous Zr₀.₆Hf₀.₄O₂ and 4H-SiC(0001), with two interfaces", "formula": "Hf12Zr18C120H24O72Si120", "method": "Quenched from the melt with the learned potential PET-MAD, and partly relaxed in r²SCAN with the channel's inner planes held. The barriers use this stack's line-up, HSE06 edges for the channel, and dielectric-dependent PBE0 edges for the vibrating glass. The channel is two mirrored halves, whose backs are capped with hydrogen and face each other across a gap.", "check_against_measurements": {"summary": "Barriers for holes were compared with 18 photoemission values from three groups, mostly of simple oxides on GaN. A change of insulator within one group's values was 0.63 eV off, against 1.03 eV for predicting no change, but among the metal oxides alone it was hardly better than predicting no change. Barriers for electrons failed the same check (1.6 eV off, no better than no change), and oxynitrides, the interface's own dipole and the other properties are unchecked.", "properties": {"barrier for holes": {"bar": "missed, with an error in a change of 0.63 eV, where 0.5 was allowed and predicting no change gives 1.03", "least_change_taken_as_resolved": "0.65 eV"}}, "failed": {"barrier for electrons": "an error in a change of 1.63 eV, against a bar of 0.50 and 1.60 for predicting no change"}}, "known_limit": "Against 12 measured cases on GaN and SiC, ten of this method's conduction edges were within about 0.8 eV, as often high as low. MgO's was about 3 eV too low, and that of an oxide of Al and Ti 1.5 eV too high. So a change in the barrier for electrons between insulators was no better than predicting none.", "caveats": ["By our own rule, a cell is partly crystallised if its cations' strongest Bragg peak is over half a perfect crystal's. Glassy ones have 0.15 to 0.4 of it, and some lie between.", "The hybrid's gaps of these glasses can miss those of real films by about 2 eV either way. Silica's is 9.9 eV against a measured 8.9 (Afanas'ev and Stesmans, 2000), and MgO's barriers on GaN are 2.3 eV for holes and 0.1 for electrons, against a measured 1.2 and 2.8 (Supardan and colleagues, 2019)."], "quench_ps": 13.8, "partly_crystallised": false, "strongest_bragg_peak_of_the_cations": 0.475, "barriers_ev": {"electrons": 0.335, "holes": 2.161}, "r2scan_gap_at_one_k_point_ev": 2.748, "largest_force_left_ev_angstrom": 0.03, "structure_from_learned_potential": {"lattice_angstrom": [[9.228, 5.328, 0.0], [-9.228, 5.328, 0.0], [0.0, 0.0, 43.562]], "sites_fractional": [["Si", 0.9996, 0.5007, 0.6307], ["Si", 0.1628, 0.8324, 0.6287], ["Si", 0.9995, 0.0049, 0.6287], ["Si", 0.1644, 0.3328, 0.6305], ["Si", 0.3323, 0.6673, 0.63], ["Si", 0.3303, 0.1672, 0.6273], ["Si", 0.5008, 0.504, 0.6292], ["Si", 0.6631, 0.835, 0.6301], ["Si", 0.4955, 0.0012, 0.6294], ["Si", 0.6637, 0.3334, 0.6301], ["Si", 0.8286, 0.6631, 0.6273], ["Si", 0.8315, 0.172, 0.63], ["C", 0.1652, 0.6663, 0.6154], ["C", 0.3286, 0.9985, 0.614], ["C", 0.1643, 0.1685, 0.6142], ["C", 0.3316, 0.5003, 0.6159], ["C", 0.4971, 0.8341, 0.6152], ["C", 0.5001, 0.3362, 0.6148], ["C", 0.6658, 0.6697, 0.6142], ["C", 0.8311, 0.0029, 0.616], ["C", 0.6639, 0.1682, 0.6151], ["C", 0.832, 0.4975, 0.6152], ["C", 0.9965, 0.8343, 0.6151], ["C", 0.0002, 0.3359, 0.6154], ["Si", 0.1665, 0.6663, 0.5717], ["Si", 0.3325, 0.9993, 0.5711], ["Si", 0.1659, 0.1671, 0.5711], ["Si", 0.3328, 0.4999, 0.5719], ["Si", 0.4993, 0.8334, 0.5717], ["Si", 0.5005, 0.3341, 0.5714], ["Si", 0.6663, 0.6673, 0.5712], ["Si", 0.8327, 0.0006, 0.5719], ["Si", 0.6662, 0.1672, 0.5717], ["Si", 0.833, 0.4988, 0.5715], ["Si", 0.9995, 0.8338, 0.5713], ["Si", 0.0002, 0.3341, 0.5718], ["C", 0.1667, 0.5, 0.557], ["C", 0.3333, 0.8333, 0.557], ["C", 0.1667, 1.0, 0.557], ["C", 0.3333, 0.3333, 0.557], ["C", 0.5, 0.6667, 0.557], ["C", 0.5, 0.1667, 0.557], ["C", 0.6667, 0.5, 0.557], ["C", 0.8333, 0.8333, 0.557], ["C", 0.6667, 1.0, 0.557], ["C", 0.8333, 0.3333, 0.557], ["C", 0.0, 0.6667, 0.557], ["C", 0.0, 0.1667, 0.557], ["Si", 0.1667, 0.5, 0.5135], ["Si", 0.3333, 0.8333, 0.5135], ["Si", 0.1667, 1.0, 0.5135], ["Si", 0.3333, 0.3333, 0.5135], ["Si", 0.5, 0.6667, 0.5135], ["Si", 0.5, 0.1667, 0.5135], ["Si", 0.6667, 0.5, 0.5135], ["Si", 0.8333, 0.8333, 0.5135], ["Si", 0.6667, 1.0, 0.5135], ["Si", 0.8333, 0.3333, 0.5135], ["Si", 0.0, 0.6667, 0.5135], ["Si", 0.0, 0.1667, 0.5135], ["C", 0.1667, 0.6667, 0.499], ["C", 0.3333, 0.0, 0.499], ["C", 0.1667, 0.1667, 0.499], ["C", 0.3333, 0.5, 0.499], ["C", 0.5, 0.8333, 0.499], ["C", 0.5, 0.3333, 0.499], ["C", 0.6667, 0.6667, 0.499], ["C", 0.8333, 0.0, 0.499], ["C", 0.6667, 0.1667, 0.499], ["C", 0.8333, 0.5, 0.499], ["C", 0.0, 0.8333, 0.499], ["C", 0.0, 0.3333, 0.499], ["Si", 0.1667, 0.6667, 0.4557], ["Si", 0.3333, 0.0, 0.4557], ["Si", 0.1667, 0.1667, 0.4557], ["Si", 0.3333, 0.5, 0.4557], ["Si", 0.5, 0.8333, 0.4557], ["Si", 0.5, 0.3333, 0.4557], ["Si", 0.6667, 0.6667, 0.4557], ["Si", 0.8333, 0.0, 0.4557], ["Si", 0.6667, 0.1667, 0.4557], ["Si", 0.8333, 0.5, 0.4557], ["Si", 0.0, 0.8333, 0.4557], ["Si", 0.0, 0.3333, 0.4557], ["C", 1.0, 0.5, 0.4414], ["C", 0.1667, 0.8333, 0.4414], ["C", 0.0, 0.0, 0.4414], ["C", 0.1667, 0.3333, 0.4414], ["C", 0.3333, 0.6667, 0.4414], ["C", 0.3333, 0.1667, 0.4414], ["C", 0.5, 0.5, 0.4414], ["C", 0.6667, 0.8333, 0.4414], ["C", 0.5, 1.0, 0.4414], ["C", 0.6667, 0.3333, 0.4414], ["C", 0.8333, 0.6667, 0.4414], ["C", 0.8333, 0.1667, 0.4414], ["Si", 1.0, 0.5, 0.3979], ["Si", 0.1667, 0.8333, 0.3979], ["Si", 0.0, 0.0, 0.3979], ["Si", 0.1667, 0.3333, 0.3979], ["Si", 0.3333, 0.6667, 0.3979], ["Si", 0.3333, 0.1667, 0.3979], ["Si", 0.5, 0.5, 0.3979], ["Si", 0.6667, 0.8333, 0.3979], ["Si", 0.5, 1.0, 0.3979], ["Si", 0.6667, 0.3333, 0.3979], ["Si", 0.8333, 0.6667, 0.3979], ["Si", 0.8333, 0.1667, 0.3979], ["C", 0.1667, 0.6667, 0.3834], ["C", 0.3333, 0.0, 0.3834], ["C", 0.1667, 0.1667, 0.3834], ["C", 0.3333, 0.5, 0.3834], ["C", 0.5, 0.8333, 0.3834], ["C", 0.5, 0.3333, 0.3834], ["C", 0.6667, 0.6667, 0.3834], ["C", 0.8333, 0.0, 0.3834], ["C", 0.6667, 0.1667, 0.3834], ["C", 0.8333, 0.5, 0.3834], ["C", 0.0, 0.8333, 0.3834], ["C", 0.0, 0.3333, 0.3834], ["H", 0.1667, 0.6667, 0.3588], ["H", 0.3333, 0.0, 0.3588], ["H", 0.1667, 0.1667, 0.3588], ["H", 0.3333, 0.5, 0.3588], ["H", 0.5, 0.8333, 0.3588], ["H", 0.5, 0.3333, 0.3588], ["H", 0.6667, 0.6667, 0.3588], ["H", 0.8333, 0.0, 0.3588], ["H", 0.6667, 0.1667, 0.3588], ["H", 0.8333, 0.5, 0.3588], ["H", 0.0, 0.8333, 0.3588], ["H", 0.0, 0.3333, 0.3588], ["Si", 0.0036, 0.5043, 0.9991], ["Si", 0.1721, 0.8378, 0.9976], ["Si", 0.0041, 0.0042, 0.9982], ["Si", 0.1714, 0.3374, 0.0015], ["Si", 0.3375, 0.6646, 0.999], ["Si", 0.3391, 0.1688, 0.9986], ["Si", 0.5043, 0.5007, 0.0011], ["Si", 0.672, 0.8363, 0.0004], ["Si", 0.5018, 0.0006, 0.0001], ["Si", 0.6726, 0.3395, 0.9984], ["Si", 0.8362, 0.6705, 0.9998], ["Si", 0.838, 0.1708, 0.9992], ["C", 0.1719, 0.6698, 0.0127], ["C", 0.3366, 0.002, 0.0142], ["C", 0.1711, 0.169, 0.0136], ["C", 0.337, 0.5016, 0.0151], ["C", 0.502, 0.8336, 0.0139], ["C", 0.5042, 0.3341, 0.0141], ["C", 0.6697, 0.669, 0.0146], ["C", 0.838, 0.0038, 0.014], ["C", 0.6696, 0.1692, 0.0128], ["C", 0.8377, 0.5038, 0.0145], ["C", 0.0047, 0.8378, 0.0129], ["C", 0.0034, 0.3372, 0.0142], ["Si", 0.1676, 0.6675, 0.057], ["Si", 0.3337, 0.0003, 0.0575], ["Si", 0.1674, 0.1667, 0.0574], ["Si", 0.3338, 0.5004, 0.0582], ["Si", 0.4998, 0.8332, 0.0576], ["Si", 0.5008, 0.3331, 0.0575], ["Si", 0.6673, 0.667, 0.0578], ["Si", 0.8344, 0.0008, 0.0575], ["Si", 0.6671, 0.1673, 0.0571], ["Si", 0.834, 0.5006, 0.0575], ["Si", 0.0011, 0.8344, 0.057], ["Si", 0.0003, 0.3341, 0.0577], ["C", 0.1667, 0.5, 0.0721], ["C", 0.3333, 0.8333, 0.0721], ["C", 0.1667, 1.0, 0.0721], ["C", 0.3333, 0.3333, 0.0721], ["C", 0.5, 0.6667, 0.0721], ["C", 0.5, 0.1667, 0.0721], ["C", 0.6667, 0.5, 0.0721], ["C", 0.8333, 0.8333, 0.0721], ["C", 0.6667, 1.0, 0.0721], ["C", 0.8333, 0.3333, 0.0721], ["C", 0.0, 0.6667, 0.0721], ["C", 0.0, 0.1667, 0.0721], ["Si", 0.1667, 0.5, 0.1156], ["Si", 0.3333, 0.8333, 0.1156], ["Si", 0.1667, 1.0, 0.1156], ["Si", 0.3333, 0.3333, 0.1156], ["Si", 0.5, 0.6667, 0.1156], ["Si", 0.5, 0.1667, 0.1156], ["Si", 0.6667, 0.5, 0.1156], ["Si", 0.8333, 0.8333, 0.1156], ["Si", 0.6667, 1.0, 0.1156], ["Si", 0.8333, 0.3333, 0.1156], ["Si", 0.0, 0.6667, 0.1156], ["Si", 0.0, 0.1667, 0.1156], ["C", 0.1667, 0.6667, 0.1301], ["C", 0.3333, 0.0, 0.1301], ["C", 0.1667, 0.1667, 0.1301], ["C", 0.3333, 0.5, 0.1301], ["C", 0.5, 0.8333, 0.1301], ["C", 0.5, 0.3333, 0.1301], ["C", 0.6667, 0.6667, 0.1301], ["C", 0.8333, 0.0, 0.1301], ["C", 0.6667, 0.1667, 0.1301], ["C", 0.8333, 0.5, 0.1301], ["C", 0.0, 0.8333, 0.1301], ["C", 0.0, 0.3333, 0.1301], ["Si", 0.1667, 0.6667, 0.1734], ["Si", 0.3333, 0.0, 0.1734], ["Si", 0.1667, 0.1667, 0.1734], ["Si", 0.3333, 0.5, 0.1734], ["Si", 0.5, 0.8333, 0.1734], ["Si", 0.5, 0.3333, 0.1734], ["Si", 0.6667, 0.6667, 0.1734], ["Si", 0.8333, 0.0, 0.1734], ["Si", 0.6667, 0.1667, 0.1734], ["Si", 0.8333, 0.5, 0.1734], ["Si", 0.0, 0.8333, 0.1734], ["Si", 0.0, 0.3333, 0.1734], ["C", 1.0, 0.5, 0.1877], ["C", 0.1667, 0.8333, 0.1877], ["C", 0.0, 0.0, 0.1877], ["C", 0.1667, 0.3333, 0.1877], ["C", 0.3333, 0.6667, 0.1877], ["C", 0.3333, 0.1667, 0.1877], ["C", 0.5, 0.5, 0.1877], ["C", 0.6667, 0.8333, 0.1877], ["C", 0.5, 1.0, 0.1877], ["C", 0.6667, 0.3333, 0.1877], ["C", 0.8333, 0.6667, 0.1877], ["C", 0.8333, 0.1667, 0.1877], ["Si", 1.0, 0.5, 0.2312], ["Si", 0.1667, 0.8333, 0.2312], ["Si", 0.0, 0.0, 0.2312], ["Si", 0.1667, 0.3333, 0.2312], ["Si", 0.3333, 0.6667, 0.2312], ["Si", 0.3333, 0.1667, 0.2312], ["Si", 0.5, 0.5, 0.2312], ["Si", 0.6667, 0.8333, 0.2312], ["Si", 0.5, 1.0, 0.2312], ["Si", 0.6667, 0.3333, 0.2312], ["Si", 0.8333, 0.6667, 0.2312], ["Si", 0.8333, 0.1667, 0.2312], ["C", 0.1667, 0.6667, 0.2457], ["C", 0.3333, 0.0, 0.2457], ["C", 0.1667, 0.1667, 0.2457], ["C", 0.3333, 0.5, 0.2457], ["C", 0.5, 0.8333, 0.2457], ["C", 0.5, 0.3333, 0.2457], ["C", 0.6667, 0.6667, 0.2457], ["C", 0.8333, 0.0, 0.2457], ["C", 0.6667, 0.1667, 0.2457], ["C", 0.8333, 0.5, 0.2457], ["C", 0.0, 0.8333, 0.2457], ["C", 0.0, 0.3333, 0.2457], ["H", 0.1667, 0.6667, 0.2702], ["H", 0.3333, 0.0, 0.2702], ["H", 0.1667, 0.1667, 0.2702], ["H", 0.3333, 0.5, 0.2702], ["H", 0.5, 0.8333, 0.2702], ["H", 0.5, 0.3333, 0.2702], ["H", 0.6667, 0.6667, 0.2702], ["H", 0.8333, 0.0, 0.2702], ["H", 0.6667, 0.1667, 0.2702], ["H", 0.8333, 0.5, 0.2702], ["H", 0.0, 0.8333, 0.2702], ["H", 0.0, 0.3333, 0.2702], ["O", 0.1418, 0.8151, 0.6666], ["Zr", 0.0545, 0.8584, 0.8745], ["Zr", 0.85, 0.5236, 0.9372], ["O", 0.6895, 0.3581, 0.9611], ["O", 0.1639, 0.4876, 0.8527], ["O", 0.6491, 0.8284, 0.6673], ["Zr", 0.7784, 0.1427, 0.8096], ["O", 0.9782, 0.9712, 0.7284], ["O", 0.4745, 0.6583, 0.9059], ["Zr", 0.0645, 0.2851, 0.8627], ["O", 0.615, 0.046, 0.8463], ["O", 0.004, 0.5057, 0.6692], ["O", 0.6292, 0.8624, 0.7382], ["O", 0.2097, 0.0293, 0.9], ["Zr", 0.799, 0.8313, 0.759], ["O", 0.8029, 0.3931, 0.8978], ["O", 0.912, 0.6739, 0.8977], ["O", 0.9178, 0.5683, 0.8058], ["Zr", 0.9568, 0.8255, 0.692], ["O", 0.3631, 0.7575, 0.7224], ["Hf", 0.5132, 0.7166, 0.702], ["O", 0.8483, 0.3111, 0.7789], ["Hf", 0.3302, 0.5724, 0.8228], ["O", 0.7596, 0.7262, 0.7141], ["O", 0.4952, 0.4929, 0.9639], ["O", 0.1631, 0.167, 0.8525], ["O", 0.9096, 0.1876, 0.8967], ["O", 0.6369, 0.9639, 0.9005], ["Hf", 0.0383, 0.0289, 0.8158], ["Zr", 0.0634, 0.4027, 0.7632], ["O", 0.1856, 0.9497, 0.8306], ["O", 0.5141, 0.3259, 0.7218], ["O", 0.006, 0.0094, 0.6674], ["O", 0.7059, 0.5356, 0.8495], ["O", 0.077, 0.783, 0.7222], ["O", 0.1878, 0.8527, 0.9604], ["O", 0.5744, 0.0657, 0.7869], ["O", 0.3511, 0.6514, 0.9606], ["O", 0.5174, 0.5219, 0.6666], ["O", 0.2459, 0.1584, 0.722], ["Zr", 0.5106, 0.9663, 0.7456], ["Hf", 0.3509, 0.2309, 0.8782], ["O", 0.3442, 0.1604, 0.9611], ["Zr", 0.4088, 0.1126, 0.8048], ["O", 0.3314, 0.7777, 0.8302], ["Hf", 0.4713, 0.8559, 0.8658], ["Zr", 0.3839, 0.3579, 0.7547], ["O", 0.0709, 0.6964, 0.8534], ["O", 0.5437, 0.3131, 0.7828], ["O", 0.9237, 0.899, 0.8505], ["Zr", 0.5643, 0.5749, 0.8705], ["O", 0.1931, 0.3067, 0.9054], ["Zr", 0.5194, 0.833, 0.9358], ["Hf", 0.3593, 0.4744, 0.9327], ["O", 0.857, 0.1825, 0.9616], ["Zr", 0.8391, 0.3172, 0.7028], ["O", 0.0002, 0.5096, 0.9612], ["Hf", 0.7547, 0.4631, 0.7744], ["Hf", 0.1723, 0.6781, 0.6984], ["O", 0.9332, 0.2254, 0.7258], ["Zr", 0.8732, 0.5146, 0.8573], ["O", 0.8331, 0.6691, 0.9624], ["Hf", 0.1732, 0.9767, 0.7486], ["O", 0.3298, 0.6673, 0.6684], ["O", 0.6702, 0.8418, 0.963], ["O", 0.4868, 0.012, 0.6662], ["O", 0.3545, 0.9961, 0.725], ["O", 0.6366, 0.1444, 0.7197], ["O", 0.6597, 0.336, 0.6693], ["O", 0.7209, 0.6295, 0.7721], ["Zr", 0.1369, 0.7449, 0.8084], ["O", 0.1891, 0.3398, 0.7418], ["O", 0.0063, 0.8745, 0.7818], ["O", 0.3309, 0.1671, 0.6642], ["O", 0.5036, 0.1517, 0.9013], ["O", 0.058, 0.5091, 0.727], ["O", 0.4938, 0.9875, 0.9614], ["O", 0.007, 0.0237, 0.9603], ["O", 0.3715, 0.4799, 0.788], ["Zr", 0.6477, 0.5103, 0.7004], ["O", 0.4852, 0.5426, 0.7246], ["O", 0.4557, 0.2047, 0.8444], ["O", 0.8191, 0.9774, 0.7933], ["O", 0.8402, 0.2968, 0.8467], ["O", 0.5268, 0.7179, 0.8453], ["O", 0.388, 0.4355, 0.8504], ["O", 0.1755, 0.3448, 0.9628], ["O", 0.0055, 0.2132, 0.8161], ["O", 0.3571, 0.8486, 0.9044], ["Hf", 0.4598, 0.1508, 0.6945], ["O", 0.8362, 0.1944, 0.667], ["O", 0.1766, 0.5766, 0.7908], ["Zr", 0.7002, 0.1758, 0.8866], ["Zr", 0.0844, 0.1889, 0.705], ["O", 0.4802, 0.4141, 0.9038], ["O", 0.1562, 0.318, 0.6681], ["O", 0.8247, 0.65, 0.6653], ["Hf", 0.0115, 0.183, 0.9367], ["Hf", 0.3407, 0.0082, 0.9324], ["O", 0.2505, 0.145, 0.7831], ["O", 0.2871, 0.908, 0.7782], ["O", 0.7916, 0.466, 0.728]]}, "structure_after_r2scan": {"lattice_angstrom": [[9.228, 5.328, 0.0], [-9.228, 5.328, 0.0], [0.0, 0.0, 43.562]], "sites_fractional": [["Si", 0.9995, 0.4992, 0.6305], ["Si", 0.1637, 0.8316, 0.6287], ["Si", 0.9997, 0.003, 0.6284], ["Si", 0.1645, 0.3305, 0.6304], ["Si", 0.3317, 0.665, 0.6292], ["Si", 0.3321, 0.1677, 0.6272], ["Si", 0.5013, 0.5036, 0.6293], ["Si", 0.6641, 0.8338, 0.6298], ["Si", 0.4941, 0.9997, 0.6305], ["Si", 0.6635, 0.3323, 0.6302], ["Si", 0.8295, 0.6622, 0.6273], ["Si", 0.8316, 0.1697, 0.6296], ["C", 0.1652, 0.6654, 0.6153], ["C", 0.3292, 0.9982, 0.6143], ["C", 0.1649, 0.1671, 0.6141], ["C", 0.3317, 0.4984, 0.6158], ["C", 0.4973, 0.8336, 0.6156], ["C", 0.5009, 0.3365, 0.6148], ["C", 0.6663, 0.6686, 0.6142], ["C", 0.8315, 0.0015, 0.6157], ["C", 0.6629, 0.166, 0.6156], ["C", 0.8322, 0.4966, 0.6151], ["C", 0.9973, 0.8331, 0.615], ["C", 0.0003, 0.3345, 0.6153], ["Si", 0.1664, 0.6661, 0.5715], ["Si", 0.3326, 0.9991, 0.5712], ["Si", 0.166, 0.1669, 0.5711], ["Si", 0.3328, 0.4993, 0.5718], ["Si", 0.4994, 0.8336, 0.5718], ["Si", 0.5008, 0.3344, 0.5714], ["Si", 0.6663, 0.667, 0.5712], ["Si", 0.8328, 0.0002, 0.5717], ["Si", 0.6657, 0.1666, 0.5719], ["Si", 0.8329, 0.4984, 0.5715], ["Si", 0.9997, 0.8336, 0.5712], ["Si", 0.0003, 0.3338, 0.5718], ["C", 0.1667, 0.5, 0.557], ["C", 0.3333, 0.8333, 0.557], ["C", 0.1667, 1.0, 0.557], ["C", 0.3333, 0.3333, 0.557], ["C", 0.5, 0.6667, 0.557], ["C", 0.5, 0.1667, 0.557], ["C", 0.6667, 0.5, 0.557], ["C", 0.8333, 0.8333, 0.557], ["C", 0.6667, 1.0, 0.557], ["C", 0.8333, 0.3333, 0.557], ["C", 0.0, 0.6667, 0.557], ["C", 0.0, 0.1667, 0.557], ["Si", 0.1667, 0.5, 0.5135], ["Si", 0.3333, 0.8333, 0.5135], ["Si", 0.1667, 1.0, 0.5135], ["Si", 0.3333, 0.3333, 0.5135], ["Si", 0.5, 0.6667, 0.5135], ["Si", 0.5, 0.1667, 0.5135], ["Si", 0.6667, 0.5, 0.5135], ["Si", 0.8333, 0.8333, 0.5135], ["Si", 0.6667, 1.0, 0.5135], ["Si", 0.8333, 0.3333, 0.5135], ["Si", 0.0, 0.6667, 0.5135], ["Si", 0.0, 0.1667, 0.5135], ["C", 0.1667, 0.6667, 0.499], ["C", 0.3333, 0.0, 0.499], ["C", 0.1667, 0.1667, 0.499], ["C", 0.3333, 0.5, 0.499], ["C", 0.5, 0.8333, 0.499], ["C", 0.5, 0.3333, 0.499], ["C", 0.6667, 0.6667, 0.499], ["C", 0.8333, 0.0, 0.499], ["C", 0.6667, 0.1667, 0.499], ["C", 0.8333, 0.5, 0.499], ["C", 0.0, 0.8333, 0.499], ["C", 0.0, 0.3333, 0.499], ["Si", 0.1667, 0.6667, 0.4557], ["Si", 0.3333, 0.0, 0.4557], ["Si", 0.1667, 0.1667, 0.4557], ["Si", 0.3333, 0.5, 0.4557], ["Si", 0.5, 0.8333, 0.4557], ["Si", 0.5, 0.3333, 0.4557], ["Si", 0.6667, 0.6667, 0.4557], ["Si", 0.8333, 0.0, 0.4557], ["Si", 0.6667, 0.1667, 0.4557], ["Si", 0.8333, 0.5, 0.4557], ["Si", 0.0, 0.8333, 0.4557], ["Si", 0.0, 0.3333, 0.4557], ["C", 1.0, 0.5, 0.4414], ["C", 0.1667, 0.8333, 0.4414], ["C", 0.0, 0.0, 0.4414], ["C", 0.1667, 0.3333, 0.4414], ["C", 0.3333, 0.6667, 0.4414], ["C", 0.3333, 0.1667, 0.4414], ["C", 0.5, 0.5, 0.4414], ["C", 0.6667, 0.8333, 0.4414], ["C", 0.5, 1.0, 0.4414], ["C", 0.6667, 0.3333, 0.4414], ["C", 0.8333, 0.6667, 0.4414], ["C", 0.8333, 0.1667, 0.4414], ["Si", 1.0, 0.5, 0.3979], ["Si", 0.1667, 0.8333, 0.3979], ["Si", 0.0, 0.0, 0.3979], ["Si", 0.1667, 0.3333, 0.3979], ["Si", 0.3333, 0.6667, 0.3979], ["Si", 0.3333, 0.1667, 0.3979], ["Si", 0.5, 0.5, 0.3979], ["Si", 0.6667, 0.8333, 0.3979], ["Si", 0.5, 1.0, 0.3979], ["Si", 0.6667, 0.3333, 0.3979], ["Si", 0.8333, 0.6667, 0.3979], ["Si", 0.8333, 0.1667, 0.3979], ["C", 0.1667, 0.6667, 0.3834], ["C", 0.3333, 0.0, 0.3834], ["C", 0.1667, 0.1667, 0.3834], ["C", 0.3333, 0.5, 0.3834], ["C", 0.5, 0.8333, 0.3834], ["C", 0.5, 0.3333, 0.3834], ["C", 0.6667, 0.6667, 0.3834], ["C", 0.8333, 0.0, 0.3834], ["C", 0.6667, 0.1667, 0.3834], ["C", 0.8333, 0.5, 0.3834], ["C", 0.0, 0.8333, 0.3834], ["C", 0.0, 0.3333, 0.3834], ["H", 0.1667, 0.6667, 0.3588], ["H", 0.3333, 0.0, 0.3588], ["H", 0.1667, 0.1667, 0.3588], ["H", 0.3333, 0.5, 0.3588], ["H", 0.5, 0.8333, 0.3588], ["H", 0.5, 0.3333, 0.3588], ["H", 0.6667, 0.6667, 0.3588], ["H", 0.8333, 0.0, 0.3588], ["H", 0.6667, 0.1667, 0.3588], ["H", 0.8333, 0.5, 0.3588], ["H", 0.0, 0.8333, 0.3588], ["H", 0.0, 0.3333, 0.3588], ["Si", 0.9989, 0.501, 0.9988], ["Si", 0.1695, 0.8343, 0.9979], ["Si", 0.0015, 0.001, 0.9988], ["Si", 0.1693, 0.3351, 0.0014], ["Si", 0.3342, 0.6608, 0.9995], ["Si", 0.3362, 0.165, 0.9985], ["Si", 0.5014, 0.4979, 0.0012], ["Si", 0.6706, 0.8337, 0.001], ["Si", 0.4994, 0.9981, 0.0004], ["Si", 0.6676, 0.3345, 0.9998], ["Si", 0.8336, 0.6675, 0.9998], ["Si", 0.8363, 0.168, 0.9999], ["C", 0.1684, 0.6663, 0.0126], ["C", 0.3343, 0.9992, 0.0142], ["C", 0.1691, 0.1668, 0.0135], ["C", 0.3349, 0.4987, 0.0153], ["C", 0.5, 0.8312, 0.014], ["C", 0.5006, 0.3312, 0.0143], ["C", 0.6676, 0.6662, 0.0147], ["C", 0.8361, 0.0012, 0.0144], ["C", 0.6676, 0.166, 0.0132], ["C", 0.8342, 0.5007, 0.0147], ["C", 0.0024, 0.8345, 0.0129], ["C", 0.0018, 0.3356, 0.0141], ["Si", 0.1669, 0.6667, 0.0569], ["Si", 0.3332, 0.9998, 0.0575], ["Si", 0.1672, 0.1664, 0.0573], ["Si", 0.3334, 0.4998, 0.0582], ["Si", 0.4994, 0.8326, 0.0576], ["Si", 0.4999, 0.3325, 0.0576], ["Si", 0.6669, 0.6664, 0.0579], ["Si", 0.8341, 0.0003, 0.0577], ["Si", 0.6667, 0.1665, 0.0574], ["Si", 0.8335, 0.5002, 0.0576], ["Si", 0.0006, 0.8337, 0.057], ["Si", 0.0001, 0.334, 0.0576], ["C", 0.1667, 0.5, 0.0721], ["C", 0.3333, 0.8333, 0.0721], ["C", 0.1667, 1.0, 0.0721], ["C", 0.3333, 0.3333, 0.0721], ["C", 0.5, 0.6667, 0.0721], ["C", 0.5, 0.1667, 0.0721], ["C", 0.6667, 0.5, 0.0721], ["C", 0.8333, 0.8333, 0.0721], ["C", 0.6667, 1.0, 0.0721], ["C", 0.8333, 0.3333, 0.0721], ["C", 0.0, 0.6667, 0.0721], ["C", 0.0, 0.1667, 0.0721], ["Si", 0.1667, 0.5, 0.1156], ["Si", 0.3333, 0.8333, 0.1156], ["Si", 0.1667, 1.0, 0.1156], ["Si", 0.3333, 0.3333, 0.1156], ["Si", 0.5, 0.6667, 0.1156], ["Si", 0.5, 0.1667, 0.1156], ["Si", 0.6667, 0.5, 0.1156], ["Si", 0.8333, 0.8333, 0.1156], ["Si", 0.6667, 1.0, 0.1156], ["Si", 0.8333, 0.3333, 0.1156], ["Si", 0.0, 0.6667, 0.1156], ["Si", 0.0, 0.1667, 0.1156], ["C", 0.1667, 0.6667, 0.1301], ["C", 0.3333, 0.0, 0.1301], ["C", 0.1667, 0.1667, 0.1301], ["C", 0.3333, 0.5, 0.1301], ["C", 0.5, 0.8333, 0.1301], ["C", 0.5, 0.3333, 0.1301], ["C", 0.6667, 0.6667, 0.1301], ["C", 0.8333, 0.0, 0.1301], ["C", 0.6667, 0.1667, 0.1301], ["C", 0.8333, 0.5, 0.1301], ["C", 0.0, 0.8333, 0.1301], ["C", 0.0, 0.3333, 0.1301], ["Si", 0.1667, 0.6667, 0.1734], ["Si", 0.3333, 0.0, 0.1734], ["Si", 0.1667, 0.1667, 0.1734], ["Si", 0.3333, 0.5, 0.1734], ["Si", 0.5, 0.8333, 0.1734], ["Si", 0.5, 0.3333, 0.1734], ["Si", 0.6667, 0.6667, 0.1734], ["Si", 0.8333, 0.0, 0.1734], ["Si", 0.6667, 0.1667, 0.1734], ["Si", 0.8333, 0.5, 0.1734], ["Si", 0.0, 0.8333, 0.1734], ["Si", 0.0, 0.3333, 0.1734], ["C", 1.0, 0.5, 0.1877], ["C", 0.1667, 0.8333, 0.1877], ["C", 0.0, 0.0, 0.1877], ["C", 0.1667, 0.3333, 0.1877], ["C", 0.3333, 0.6667, 0.1877], ["C", 0.3333, 0.1667, 0.1877], ["C", 0.5, 0.5, 0.1877], ["C", 0.6667, 0.8333, 0.1877], ["C", 0.5, 1.0, 0.1877], ["C", 0.6667, 0.3333, 0.1877], ["C", 0.8333, 0.6667, 0.1877], ["C", 0.8333, 0.1667, 0.1877], ["Si", 1.0, 0.5, 0.2312], ["Si", 0.1667, 0.8333, 0.2312], ["Si", 0.0, 0.0, 0.2312], ["Si", 0.1667, 0.3333, 0.2312], ["Si", 0.3333, 0.6667, 0.2312], ["Si", 0.3333, 0.1667, 0.2312], ["Si", 0.5, 0.5, 0.2312], ["Si", 0.6667, 0.8333, 0.2312], ["Si", 0.5, 1.0, 0.2312], ["Si", 0.6667, 0.3333, 0.2312], ["Si", 0.8333, 0.6667, 0.2312], ["Si", 0.8333, 0.1667, 0.2312], ["C", 0.1667, 0.6667, 0.2457], ["C", 0.3333, 0.0, 0.2457], ["C", 0.1667, 0.1667, 0.2457], ["C", 0.3333, 0.5, 0.2457], ["C", 0.5, 0.8333, 0.2457], ["C", 0.5, 0.3333, 0.2457], ["C", 0.6667, 0.6667, 0.2457], ["C", 0.8333, 0.0, 0.2457], ["C", 0.6667, 0.1667, 0.2457], ["C", 0.8333, 0.5, 0.2457], ["C", 0.0, 0.8333, 0.2457], ["C", 0.0, 0.3333, 0.2457], ["H", 0.1667, 0.6667, 0.2702], ["H", 0.3333, 0.0, 0.2702], ["H", 0.1667, 0.1667, 0.2702], ["H", 0.3333, 0.5, 0.2702], ["H", 0.5, 0.8333, 0.2702], ["H", 0.5, 0.3333, 0.2702], ["H", 0.6667, 0.6667, 0.2702], ["H", 0.8333, 0.0, 0.2702], ["H", 0.6667, 0.1667, 0.2702], ["H", 0.8333, 0.5, 0.2702], ["H", 0.0, 0.8333, 0.2702], ["H", 0.0, 0.3333, 0.2702], ["O", 0.145, 0.8142, 0.6668], ["Zr", 0.0192, 0.8333, 0.8774], ["Zr", 0.8238, 0.5032, 0.9378], ["O", 0.6744, 0.3447, 0.9622], ["O", 0.1615, 0.4673, 0.8534], ["O", 0.6536, 0.8262, 0.6672], ["Zr", 0.7687, 0.1263, 0.8102], ["O", 0.9747, 0.9641, 0.7277], ["O", 0.4733, 0.6538, 0.9062], ["Zr", 0.0531, 0.267, 0.8637], ["O", 0.6111, 0.0235, 0.8474], ["O", 0.0042, 0.5032, 0.6692], ["O", 0.6381, 0.8505, 0.7342], ["O", 0.1943, 0.0069, 0.8997], ["Zr", 0.7951, 0.8201, 0.7581], ["O", 0.8029, 0.3775, 0.8992], ["O", 0.8294, 0.6377, 0.8938], ["O", 0.9239, 0.5602, 0.8088], ["Zr", 0.9644, 0.8239, 0.6921], ["O", 0.3722, 0.76, 0.7204], ["Hf", 0.508, 0.7009, 0.6987], ["O", 0.8544, 0.3028, 0.7794], ["Hf", 0.3382, 0.5527, 0.8261], ["O", 0.7727, 0.7122, 0.7151], ["O", 0.4917, 0.4899, 0.9639], ["O", 0.1468, 0.1454, 0.8527], ["O", 0.904, 0.1769, 0.8981], ["O", 0.6377, 0.9561, 0.903], ["Hf", 0.9945, 0.9924, 0.8204], ["Zr", 0.069, 0.3913, 0.7629], ["O", 0.1112, 0.8917, 0.835], ["O", 0.5134, 0.3199, 0.722], ["O", 0.0047, 0.0048, 0.6669], ["O", 0.6755, 0.4811, 0.8452], ["O", 0.0849, 0.7794, 0.7228], ["O", 0.1838, 0.8463, 0.9605], ["O", 0.5741, 0.046, 0.7848], ["O", 0.3468, 0.6456, 0.9613], ["O", 0.5173, 0.5243, 0.6671], ["O", 0.2373, 0.1192, 0.7166], ["Zr", 0.5386, 0.968, 0.7414], ["Hf", 0.3405, 0.2186, 0.8767], ["O", 0.3401, 0.1532, 0.961], ["Zr", 0.4197, 0.1064, 0.8004], ["O", 0.3283, 0.7509, 0.8359], ["Hf", 0.4787, 0.8331, 0.8695], ["Zr", 0.4002, 0.364, 0.757], ["O", 0.0535, 0.6675, 0.8625], ["O", 0.5628, 0.3114, 0.783], ["O", 0.8819, 0.8827, 0.8566], ["Zr", 0.5877, 0.5642, 0.8727], ["O", 0.1902, 0.2928, 0.9053], ["Zr", 0.5142, 0.825, 0.9382], ["Hf", 0.3582, 0.4663, 0.9318], ["O", 0.8553, 0.1775, 0.9623], ["Zr", 0.8465, 0.315, 0.7015], ["O", 0.9845, 0.5027, 0.961], ["Hf", 0.7686, 0.4587, 0.7747], ["Hf", 0.1762, 0.6746, 0.6985], ["O", 0.9421, 0.2242, 0.725], ["Zr", 0.8548, 0.4895, 0.8576], ["O", 0.8291, 0.6625, 0.9624], ["Hf", 0.1681, 0.9651, 0.7508], ["O", 0.3273, 0.6591, 0.6676], ["O", 0.6711, 0.8376, 0.9636], ["O", 0.4772, 0.0053, 0.6675], ["O", 0.3709, 0.0009, 0.7335], ["O", 0.645, 0.1473, 0.7171], ["O", 0.6601, 0.3359, 0.6692], ["O", 0.7292, 0.6202, 0.7725], ["Zr", 0.1403, 0.7205, 0.8164], ["O", 0.196, 0.3189, 0.7435], ["O", 0.9932, 0.8864, 0.7811], ["O", 0.3372, 0.1735, 0.6639], ["O", 0.4977, 0.1437, 0.9006], ["O", 0.072, 0.5077, 0.7276], ["O", 0.4902, 0.9838, 0.9618], ["O", 0.0036, 0.018, 0.9609], ["O", 0.3954, 0.4848, 0.7895], ["Zr", 0.6527, 0.5027, 0.7], ["O", 0.4941, 0.5417, 0.7251], ["O", 0.4162, 0.1556, 0.8423], ["O", 0.7918, 0.9523, 0.795], ["O", 0.8281, 0.2796, 0.8475], ["O", 0.5349, 0.6973, 0.8475], ["O", 0.3907, 0.4175, 0.8525], ["O", 0.1733, 0.3415, 0.9627], ["O", 0.986, 0.1867, 0.8182], ["O", 0.3604, 0.8405, 0.9065], ["Hf", 0.4434, 0.1396, 0.6967], ["O", 0.8376, 0.1885, 0.6667], ["O", 0.1775, 0.5523, 0.7935], ["Zr", 0.692, 0.1595, 0.8874], ["Zr", 0.0892, 0.179, 0.7039], ["O", 0.4808, 0.4035, 0.9048], ["O", 0.1575, 0.315, 0.6682], ["O", 0.8273, 0.6507, 0.6651], ["Hf", 0.0087, 0.1769, 0.9377], ["Hf", 0.3325, 0.9987, 0.9321], ["O", 0.276, 0.1498, 0.779], ["O", 0.2563, 0.8905, 0.7864], ["O", 0.7965, 0.4584, 0.7279]]}, "definitions": "The barrier for holes is the channel's valence edge less the insulator's, and that for electrons is the insulator's conduction edge less the channel's. By our own rule, the glass's valence edge passes over one filled level for every 20 anions, which in oxides usually puts it 0.2 to 0.7 eV under the highest, and with nitrogen can put it further. Its conduction edge passes over up to as many empty levels that are spread over fewer than ten atoms.", "run_times": ["r²SCAN and HSE06 on the channel's crystal (8 atoms): 8 s on 16 vCPUs (Intel Xeon).", "melt, quench and vibrations of the glass with PET-MAD, 6 runs (99 atoms): 1,718 to 1,877 s each on 4 vCPUs (AMD EPYC).", "r²SCAN relaxation of the glass in the DFT code, 6 runs (99 atoms): 141 to 843 s each on 16 vCPUs (AMD EPYC, Intel Xeon).", "levels of the glass in the DFT code, once with HSE06 and twice with dielectric-dependent PBE0, 6 runs (99 atoms): 269 to 452 s each on 16 vCPUs (AMD EPYC).", "melt and quench of the insulator on the channel with PET-MAD, 10 runs (270 atoms): 1,110 to 1,715 s each on 16 vCPUs (AMD EPYC).", "r²SCAN relaxation of the stack in the DFT code, 10 runs (366 atoms): 184 to 446 s each on 16 vCPUs (AMD EPYC)."]}